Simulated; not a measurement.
{"formula": "Zn0.875Mg0.125V2O4", "space_group": "I4_1/a", "property": "random alloy", "of": {"alloy": "Zn1-xMgxV2O4", "x": 0.125}, "method": {"name": "r²SCAN+U (U = 1 eV on V) on a special quasirandom cell of 112 atoms, at 0 K and without the entropy of mixing; the gap is HSE06's without spin–orbit coupling, from that cell's highest filled level to its lowest empty one", "program": "The DFT code, and icet 4.0 for the arrangement", "known_error": "In our tests on seven magnetic oxides of Ti or V, HSE06's gap was 0.9 to 2.2 eV wider than the measured one."}, "notes": ["The gap is that of one small arrangement, whose outermost levels may lie on a few atoms, so it can differ in a larger cell.", "In our tests two codes' mixing energies differed by up to 1.3 meV per atom, which here would be 0.08 eV in the interaction parameter.", "r²SCAN+U can choose the wrong magnetic order for an end member, or give one to a crystal that really has none.", "The cell holds only 2 Mg atoms, so it is a rough stand-in for a random alloy.", "The distances are means over each shared site's 4 nearest atoms.", "The formation energy is relative to hcp Zn, hcp Mg, V's fitted energy and O₂'s fitted energy."], "values": {"band_gap_eV": 2.78, "mixing_energy_meV_per_atom": -0.2, "interaction_parameter_eV_per_shared_site": -0.015, "formation_energy_eV_per_atom": -2.385, "net_spin_moment_μB_per_atom": 0.0, "mean_sizes_of_spin_moments_in_atomic_spheres_μB": {"V": 1.5}, "density_g_per_cm3": 5.04, "volume_Å3_per_atom": 10.64, "volume_above_vegards_law_percent": 0.0, "mean_nearest_neighbour_distances_Å": {"Zn–O": 1.97, "Mg–O": 1.97}}, "structure": {"origin_choice": 2, "cell": {"a": 5.979, "c": 8.331}, "sites": [[{"Zn": 0.875, "Mg": 0.125}, "4a", 0, 0.25, 0.125], ["V", "8d", 0, 0, 0.5], ["O", "16f", 0.0078, 0.0194, 0.7398]], "relaxed_in": "r²SCAN+U", "starting_structure": "one between the relaxed ZnV2O4 and MgV2O4, both begun in the structure of ZnV2O4, which is a measured one from the Crystallography Open Database"}, "ground_state": {"method": "r²SCAN+U", "program": "dft", "energy_above_hull_meV_per_atom": 0}, "notes_on_the_results": {"notes": ["The cell's spins were started in the antiferromagnetic order that was found for ZnV2O4, with its ions' orbitals filled as in the end members. No other start was tried, so a lower state may exist, and a real alloy's spins may be disordered. The mixing energy is taken from each end member's own lowest state, which for MgV2O4 is antiferromagnetic.", "The structure is the supercell's average, in ZnV2O4's symmetry, and the atoms lie up to 0.01 Å from its sites. A learned potential took the relaxation's first steps, and DFT finished it."]}, "run_times": {"this_property": ["r²SCAN+U single point (14 atoms, 4×4×4 k-mesh, spin-polarised): 6 s on 4 vCPUs (AMD EPYC 9R45).", "r²SCAN+U search for the lowest filling of the orbitals, 6 runs (spin-polarised, light settings): from 15 s to 10 min (both of those: 28 atoms, 8 k-points) on 4 vCPUs (Intel Xeon), summing to 23 min.", "r²SCAN+U single point, 15 runs: from 5 s (14 atoms, 4×4×4 k-mesh, light settings) to 64 s (14 atoms, 4×4×4 k-mesh, spin-polarised) on 4 vCPUs, summing to 6.3 min.", "r²SCAN+U single point (28 atoms, 32 k-points, spin-polarised, light settings): 12 s on 16 vCPUs (AMD EPYC).", "r²SCAN+U relaxation, 3 runs (14 atoms, 5×5×5 k-mesh, spin-polarised): from 17 s (3 steps) to 49 s (10 steps) on 4 vCPUs (Intel Xeon), summing to 1.8 min.", "r²SCAN+U relaxation, 2 runs (spin-polarised, 2 steps): 4 s (14 atoms, 288 k-points) and 4 s (28 atoms, 150 k-points) on one H100 GPU.", "r²SCAN+U relaxation (28 atoms, 36 k-points, spin-polarised, 9 steps): 30 s on 16 vCPUs (Intel Xeon).", "r²SCAN+U single point with band energies, 3 runs (28 atoms, 150 k-points, spin-polarised): from 41 s (bands at 10 k-points) to 87 s (bands at 54 k-points) on 4 vCPUs (AMD EPYC 9R45), summing to 2.9 min.", "The learned potential PET-OMat, first guess at the structure, which DFT may not use (28 atoms): 9 s on 4 vCPUs (AMD EPYC).", "r²SCAN+U single point, 11 runs (28 atoms): from 18 s (36 k-points, light settings) to 90 s (36 k-points, spin-polarised) on 4 vCPUs (Intel Xeon), summing to 9.8 min.", "r²SCAN+U single point, 18 runs (spin-polarised): from 6 s (28 atoms, 36 k-points, light settings) to 20 min (112 atoms, 60 k-points) on 16 vCPUs, summing to 27 min.", "r²SCAN+U relaxation, 6 runs (spin-polarised): from 27 s (28 atoms, 36 k-points, 6 steps) to 13 min (112 atoms, 12 k-points, 7 steps) on 16 vCPUs (Intel Xeon), summing to 16 min.", "r²SCAN+U single point with band energies, 5 runs (spin-polarised): from 31 s (28 atoms, 150 k-points, bands at 25 k-points) to 28 min (112 atoms, 60 k-points, bands at 23 k-points) on 16 vCPUs, summing to 50 min.", "The learned potential PET-OMat, relaxations of the shaken end members, with the choice of their supercell (112 atoms): 62 s on 4 vCPUs (AMD EPYC).", "icet and the learned potential PET-OMat, search for a special quasirandom structure, and its relaxation to start DFT from (112 atoms): 39 s on 4 vCPUs (AMD EPYC).", "HSE06 single point with band energies (112 atoms, 4 k-points, bands at 2 k-points, spin-polarised): 7.8 min on 32 vCPUs (Intel Xeon).", "Together these used 32 vCPU-hours and 8 s of an H100.", "Its runs, timed or not, include those on its pure end members."]}}